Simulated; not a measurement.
{"formula": "BaZnOSe", "space_group": "Cmcm", "property": "refractive index and optical absorption", "method": {"name": "r²SCAN by independent particles, moved to HSE06's gap, without excitons, local fields, phonons or spin–orbit coupling", "program": "dft", "known_error": "In our tests on 54 crystals with direct gaps over 1.2 eV, it missed the refractive index measured below the gap by 3% on average, while Abbe numbers were about a quarter too high, and absorption near the edge was often only half the measured."}, "notes": ["The onsets share the error of HSE06's gap. In our tests on 150 semiconductors to which it gave 1 to 4 eV, HSE06 missed the measured gap by 0.3 eV on average, and was up to about 1 eV too narrow in ionic ones.", "The remaining notes are on the crystal's structure and ground state.", "The gap of an oxide of Zn, Cd, In or tetravalent Sn in r²SCAN is often half the real one."], "values": {"refractive_index_at_long_wavelengths": 2.23, "electronic_permittivity": 4.98, "refractive_index_at_589_nm": 2.33, "refractive_index_at_589_nm_by_polarisation": {"along a": 2.44, "along b": 2.31, "along c": 2.22}, "birefringence_at_long_wavelengths": 0.178, "birefringence_at_589_nm": 0.221, "abbe_number": 17, "onset_of_direct_absorption_at_1_per_μm_eV": 3.38, "onset_above_band_gap_eV": 0.37, "onset_of_direct_absorption_at_10_per_μm_eV": 4.23, "direct_absorption_at_589_nm_per_μm": 0, "efficiency_of_an_ideal_solar_cell_0.5_μm_thick_by_direct_absorption_percent": 2.4}, "structure": {"cell": {"a": 4.081, "b": 13.257, "c": 6.187}, "sites": [["Ba", "4c", 0, 0.3977, 0.25], ["Zn", "4c", 0, 0.0932, 0.25], ["O", "4a", 0, 0, 0], ["Se", "4c", 0, 0.6934, 0.25]], "relaxed_in": "r²SCAN", "starting_structure": "a calculated one from the Open Quantum Materials Database"}, "ground_state": {"method": "r²SCAN", "program": "dft", "energy_above_hull_meV_per_atom": 25, "magnetic_order": "none"}, "notes_on_the_results": {"notes": ["Every transition is moved up by 0.60 eV, which makes the least direct gap 3.01 eV, as in HSE06. That is also its band gap.", "The transition across r²SCAN's least direct gap, at Γ, is allowed: its Kane energy 2|p|²/m is 1.13 eV, as a mean over polarisations (0.00 along a, 0.00 along b and 3.4 along c).", "Direct absorption that is under 1 per μm, but can still matter in a thick piece, begins at the least direct gap of 3.01 eV.", "Some polarisation reaches 1 per μm at 3.08 eV, and at 3.66 eV all of them do, a spread of 0.58 eV. By axis, it is first reached at 3.37 eV along a, 3.66 eV along b and 3.08 eV along c.", "Up to 10 eV, the mean ε₂, smoothed by 0.1 eV, has a peak of 7.5 at 7.2 eV.", "Sunlight (AM1.5G) offers 1.8 mA/cm² above the band gap of 3.01 eV, of which a film 500 nm thick on a mirror, with no reflection at its front, absorbs 1.0. With only the radiative loss of a perfect absorber with that gap, a film's efficiency would be 2.4%.", "The remaining notes are on the crystal's structure and ground state.", "The crystal's relaxation began in space group Pnma with 16 atoms in the primitive cell, and ended within 0.03 Å of the higher symmetry of space group Cmcm."]}, "run_times": {"this_property": ["HSE06 single point (8 atoms, 72 k-points): 13 s on 16 vCPUs (AMD EPYC).", "r²SCAN single point with independent-particle optics (8 atoms, 120 k-points, 60-point k-mesh for the optics, 87 bands, k·p interpolation between the k-points): 37 s on 4 vCPUs (AMD EPYC).", "r²SCAN single point with independent-particle optics (8 atoms, 120 k-points, 1 k-point for the optics, 24 empty bands): 13 s on 4 vCPUs (AMD EPYC).", "Together these used 6.8 vCPU-minutes."]}}